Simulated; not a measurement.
{"material": "amorphous Al₀.₈Hf₀.₂O₁.₆ on Si", "family": "amorphous insulators on silicon, germanium and other cubic channels", "design": {"channel": "Si", "host": "Al", "guest": "Hf", "share": 0.2, "nitrogen": 0}, "what": "one periodic stack of amorphous Al₀.₈Hf₀.₂O₁.₆ and Si(001), with two interfaces", "formula": "Al40Hf10O96Si88", "method": "A stack is periodic, with two abrupt interfaces on Si(001), and has no native oxide, interlayer, hydrogen or fixed charge. The insulator has just enough extra anions to take the electrons of the faces' cut bonds. The insulator was melted and quenched between the faces by the learned potential PET-MAD, with every mass set to 25 u, under restraints that keep the channel whole, its back bonds free of anions, the anions apart and the film unpolarised. Then r²SCAN relaxed it for up to about eight steps at one k-point, with the channel's inner planes held, and lined up the two sides by the potentials at their atoms. The insulator's edges are medians over 6 cells of the glass alone, which PET-MAD quenched and r²SCAN relaxed. They are from PBE0 with 1/ε∞ of exact exchange, in one snapshot of PET-MAD's zero-point and 300 K vibrations. The channel's edges are HSE06's at r²SCAN's lattice, with the valence edge raised as spin–orbit coupling raises r²SCAN's. The code is our DFT code, but for the channel's lattice and spin–orbit shift and the glass's ε∞, which are VASP's.", "check_against_measurements": {"summary": "This method failed its check, against internal photoemission from one group on 12 channels and photoemission from seven groups on silicon. Between channels, a change in the insulator's conduction edge over the channel's valence edge was 0.68 eV off (root mean square), where 0.5 was allowed and predicting no change gives 0.70. A change of insulator was 0.69 eV off for electrons, against 0.64, and 0.87 for holes, against 0.92. Without silica, both were about twice as far off as predicting no change. Against internal photoemission, the conduction edges of insulators other than silica lay 0.5 eV too low on silicon, on average, and 0.5 eV too high on germanium. Barriers for holes were 0.7 eV too high on average, and Al₂O₃'s and HfO₂'s on silicon 0.9 to 2.3 eV too high. Nine of the alloy channels weren't compared, SiGe among them. The channel's gap, which the barrier for electrons subtracts, is unchecked, as are the density, the permittivity and the bonds.", "properties": {}}, "caveats": ["The potential feels no long-range field, and it sets where the ions near the interface end up, and so the interface's dipole. Melting eight pairs again in r²SCAN moved their mean barriers by up to 0.7 eV, and the standard errors leave that out.", "A stack has a gap if r²SCAN gives it over 0.3 eV at its one k-point. The others are averaged in, and the mean is unsound if they are the majority.", "By our own rule, a cell is partly crystallised if its cations' strongest Bragg peak is over half a perfect crystal's. Glassy ones have 0.15 to 0.4 of it, and some lie between.", "The hybrid's gaps of these glasses can miss those of real films by about 2 eV either way. Silica's is 9.9 eV against a measured 8.9 (Afanas'ev and Stesmans, 2000)."], "why_null": "On silicon, melts by this potential put the conduction edges of Al₂O₃, AlN and ZrO₂ 0.9 to 1.7 eV below those from internal photoemission, so such melts' barriers are left null where the cations are mostly Al or mostly Zr.", "against_photoemission": "This very pair wasn't compared. In the check's Al₂O₃ on Si, the insulator's conduction edge over the channel's valence edge is 1.37 eV below the median of 4 series of measurements (whose values span 0.6 eV), and the barrier for holes is 1.87 eV above the median of 6 series of measurements (whose values span 1.0 eV). This design may miss by another amount.", "this_stack": {"electron_barrier_ev": null, "hole_barrier_ev": null, "r2scan_gap_at_one_k_point_ev": 1.232}, "mean_of_all_stacks": {"electron_barrier_ev": null, "hole_barrier_ev": null, "percent_with_a_gap": 100.0}, "partly_crystallised": false, "strongest_bragg_peak_of_the_cations": 0.247, "mean_atom_of_the_channel_faces": {"bonds_to_insulator_anions": 2.0, "bonds_to_insulator_cations": 0.0, "bonds_along_the_face": 0.0, "share_with_under_four_bonds": 0.0}, "largest_force_left_ev_angstrom": 0.101, "quench_ps": 13.8, "structure_from_learned_potential": {"lattice_angstrom": [[10.88, 0.0, 0.0], [0.0, 10.88, 0.0], [0.0, 0.0, 30.638]], "sites_fractional": [["Si", 0.0306, 0.0131, 0.4422], ["Si", 0.2318, 0.2288, 0.4442], ["Si", 0.0125, 0.519, 0.4439], ["Si", 0.2452, 0.7116, 0.4465], ["Si", 0.5049, 0.0117, 0.4463], ["Si", 0.7216, 0.2102, 0.4476], ["Si", 0.5245, 0.5169, 0.4407], ["Si", 0.7278, 0.7291, 0.4442], ["Si", 0.1216, 0.3727, 0.4016], ["Si", 0.3751, 0.1251, 0.3997], ["Si", 0.1387, 0.8668, 0.4018], ["Si", 0.3786, 0.6166, 0.3967], ["Si", 0.6298, 0.3646, 0.4019], ["Si", 0.8724, 0.1147, 0.4023], ["Si", 0.6189, 0.8732, 0.4015], ["Si", 0.8725, 0.6261, 0.3999], ["Si", 0.994, 0.2477, 0.357], ["Si", 0.2531, 0.9976, 0.3555], ["Si", 0.0029, 0.7507, 0.3565], ["Si", 0.246, 0.4952, 0.355], ["Si", 0.4994, 0.2506, 0.3556], ["Si", 0.7474, 0.9952, 0.3562], ["Si", 0.498, 0.7513, 0.3549], ["Si", 0.7505, 0.4951, 0.3562], ["Si", 0.125, 0.125, 0.3107], ["Si", 0.375, 0.375, 0.3107], ["Si", 0.125, 0.625, 0.3107], ["Si", 0.375, 0.875, 0.3107], ["Si", 0.625, 0.125, 0.3107], ["Si", 0.875, 0.375, 0.3107], ["Si", 0.625, 0.625, 0.3107], ["Si", 0.875, 0.875, 0.3107], ["Si", 0.0, 0.0, 0.2663], ["Si", 0.25, 0.25, 0.2663], ["Si", 0.0, 0.5, 0.2663], ["Si", 0.25, 0.75, 0.2663], ["Si", 0.5, 0.0, 0.2663], ["Si", 0.75, 0.25, 0.2663], ["Si", 0.5, 0.5, 0.2663], ["Si", 0.75, 0.75, 0.2663], ["Si", 0.125, 0.375, 0.2219], ["Si", 0.375, 0.125, 0.2219], ["Si", 0.125, 0.875, 0.2219], ["Si", 0.375, 0.625, 0.2219], ["Si", 0.625, 0.375, 0.2219], ["Si", 0.875, 0.125, 0.2219], ["Si", 0.625, 0.875, 0.2219], ["Si", 0.875, 0.625, 0.2219], ["Si", 0.0, 0.25, 0.1776], ["Si", 0.25, 0.0, 0.1776], ["Si", 0.0, 0.75, 0.1776], ["Si", 0.25, 0.5, 0.1776], ["Si", 0.5, 0.25, 0.1776], ["Si", 0.75, 0.0, 0.1776], ["Si", 0.5, 0.75, 0.1776], ["Si", 0.75, 0.5, 0.1776], ["Si", 0.125, 0.125, 0.1332], ["Si", 0.375, 0.375, 0.1332], ["Si", 0.125, 0.625, 0.1332], ["Si", 0.375, 0.875, 0.1332], ["Si", 0.625, 0.125, 0.1332], ["Si", 0.875, 0.375, 0.1332], ["Si", 0.625, 0.625, 0.1332], ["Si", 0.875, 0.875, 0.1332], ["Si", 0.0025, 0.9972, 0.0871], ["Si", 0.2436, 0.2583, 0.0893], ["Si", 0.9981, 0.4988, 0.0868], ["Si", 0.25, 0.7521, 0.0889], ["Si", 0.5016, 0.9977, 0.0901], ["Si", 0.7512, 0.2542, 0.088], ["Si", 0.5002, 0.4982, 0.0888], ["Si", 0.7477, 0.7545, 0.0871], ["Si", 0.119, 0.3728, 0.0394], ["Si", 0.3774, 0.1318, 0.0516], ["Si", 0.1369, 0.8783, 0.0413], ["Si", 0.3714, 0.6219, 0.046], ["Si", 0.6321, 0.3853, 0.0425], ["Si", 0.8758, 0.127, 0.0443], ["Si", 0.6207, 0.8803, 0.0413], ["Si", 0.8758, 0.6296, 0.0433], ["Si", 0.0195, 0.2173, 0.9958], ["Si", 0.2523, 0.0334, 0.0012], ["Si", 0.0224, 0.7335, 0.0007], ["Si", 0.2277, 0.5225, 0.9992], ["Si", 0.5167, 0.2344, 0.0076], ["Si", 0.7275, 0.0324, 0.0002], ["Si", 0.5055, 0.733, 0.0011], ["Si", 0.7289, 0.5376, 0.9965], ["O", 0.3746, 0.7753, 0.7734], ["O", 0.1983, 0.0924, 0.7252], ["O", 0.6392, 0.9702, 0.6414], ["O", 0.6106, 0.177, 0.8937], ["O", 0.124, 0.1271, 0.4517], ["O", 0.7478, 0.911, 0.8699], ["O", 0.3829, 0.2979, 0.8817], ["O", 0.7586, 0.5057, 0.9464], ["O", 0.0956, 0.1836, 0.862], ["O", 0.5184, 0.8999, 0.576], ["O", 0.7984, 0.7786, 0.8017], ["Al", 0.083, 0.8893, 0.5325], ["Al", 0.8363, 0.3722, 0.6686], ["O", 0.3377, 0.3339, 0.5856], ["O", 0.5026, 0.4487, 0.6439], ["Al", 0.0954, 0.5933, 0.5247], ["O", 0.9621, 0.7616, 0.8632], ["Al", 0.9177, 0.3602, 0.7714], ["O", 0.4339, 0.7536, 0.9548], ["Hf", 0.0211, 0.7981, 0.7977], ["O", 0.7853, 0.0104, 0.9522], ["O", 0.7428, 0.4889, 0.6452], ["O", 0.4097, 0.0983, 0.7766], ["Al", 0.1664, 0.0327, 0.8594], ["O", 0.193, 0.7493, 0.9068], ["Al", 0.9727, 0.1353, 0.9005], ["O", 0.7714, 0.2566, 0.494], ["Al", 0.7101, 0.26, 0.8536], ["Al", 0.3921, 0.9593, 0.5428], ["O", 0.6681, 0.6903, 0.8807], ["O", 0.2941, 0.5242, 0.7718], ["O", 0.1198, 0.2509, 0.5665], ["Al", 0.4074, 0.3961, 0.9274], ["Al", 0.1102, 0.033, 0.6072], ["O", 0.3292, 0.0385, 0.8642], ["O", 0.4333, 0.9562, 0.4876], ["O", 0.6791, 0.4131, 0.8654], ["O", 0.0561, 0.9839, 0.8985], ["O", 0.1232, 0.6254, 0.9884], ["O", 0.634, 0.5947, 0.7699], ["Hf", 0.7363, 0.0493, 0.692], ["Al", 0.7079, 0.7406, 0.7534], ["O", 0.3513, 0.5322, 0.8505], ["O", 0.8934, 0.1149, 0.7157], ["O", 0.0166, 0.7361, 0.5334], ["O", 0.0222, 0.8661, 0.732], ["O", 0.5845, 0.767, 0.7161], ["Hf", 0.297, 0.4819, 0.7065], ["O", 0.1748, 0.9419, 0.8108], ["Hf", 0.3809, 0.9328, 0.8091], ["O", 0.874, 0.3269, 0.5679], ["Al", 0.9965, 0.2705, 0.6004], ["O", 0.9686, 0.7887, 0.9558], ["Al", 0.8572, 0.9904, 0.6005], ["Al", 0.1221, 0.5517, 0.7767], ["O", 0.6116, 0.1283, 0.9894], ["O", 0.5631, 0.9106, 0.8189], ["O", 0.2779, 0.2749, 0.4909], ["Al", 0.3799, 0.3776, 0.8301], ["O", 0.0423, 0.4316, 0.8061], ["O", 0.0044, 0.6645, 0.6646], ["Al", 0.9937, 0.8361, 0.6741], ["O", 0.7284, 0.1002, 0.5767], ["Hf", 0.6137, 0.5887, 0.6891], ["Al", 0.3695, 0.1895, 0.6078], ["Al", 0.07, 0.5317, 0.6342], ["O", 0.8891, 0.4311, 0.7202], ["O", 0.5941, 0.1618, 0.7203], ["Hf", 0.4391, 0.1146, 0.9119], ["Al", 0.7048, 0.0429, 0.9046], ["Al", 0.6418, 0.436, 0.7748], ["O", 0.0068, 0.9483, 0.488], ["O", 0.4135, 0.767, 0.8577], ["O", 0.7792, 0.8446, 0.5797], ["O", 0.4447, 0.2714, 0.9613], ["O", 0.1196, 0.9239, 0.6536], ["Al", 0.2989, 0.1995, 0.751], ["Al", 0.3712, 0.4755, 0.6098], ["Hf", 0.7511, 0.9813, 0.8061], ["Al", 0.5679, 0.832, 0.8722], ["O", 0.1181, 0.5112, 0.7185], ["O", 0.9873, 0.3858, 0.643], ["Al", 0.6559, 0.5282, 0.9026], ["Hf", 0.3458, 0.6603, 0.9093], ["O", 0.7723, 0.3497, 0.7936], ["Al", 0.8994, 0.475, 0.5491], ["Al", 0.2474, 0.9977, 0.6788], ["O", 0.9754, 0.4935, 0.4974], ["Al", 0.0496, 0.8187, 0.9089], ["O", 0.9997, 0.9482, 0.5758], ["O", 0.5085, 0.1864, 0.6371], ["O", 0.1344, 0.1219, 0.9918], ["O", 0.3604, 0.9016, 0.6944], ["Al", 0.8434, 0.7442, 0.5401], ["Hf", 0.0231, 0.0536, 0.7496], ["Al", 0.4258, 0.7759, 0.7177], ["Hf", 0.6327, 0.5162, 0.5914], ["O", 0.5009, 0.5231, 0.9193], ["Al", 0.5724, 0.0637, 0.5981], ["O", 0.286, 0.4922, 0.9493], ["O", 0.3318, 0.0326, 0.9563], ["O", 0.4351, 0.1049, 0.5653], ["O", 0.6136, 0.1101, 0.4597], ["Al", 0.9361, 0.5921, 0.7138], ["O", 0.229, 0.4996, 0.5326], ["O", 0.2503, 0.1011, 0.6322], ["O", 0.5506, 0.9598, 0.9084], ["O", 0.235, 0.5112, 0.64], ["O", 0.5116, 0.3396, 0.7954], ["O", 0.8287, 0.1457, 0.8737], ["O", 0.6119, 0.684, 0.6289], ["O", 0.6333, 0.3554, 0.5654], ["O", 0.4469, 0.5688, 0.5706], ["Al", 0.3308, 0.6503, 0.8094], ["Al", 0.8022, 0.7593, 0.8596], ["Al", 0.1087, 0.2869, 0.8185], ["O", 0.4545, 0.4827, 0.4852], ["O", 0.2285, 0.9388, 0.553], ["O", 0.3065, 0.7116, 0.4961], ["O", 0.6108, 0.4098, 0.717], ["O", 0.9699, 0.1242, 0.6201], ["O", 0.7862, 0.7756, 0.489], ["O", 0.6273, 0.6204, 0.4546], ["O", 0.7853, 0.5892, 0.5549], ["O", 0.0302, 0.5349, 0.5774], ["Al", 0.5816, 0.2848, 0.6776], ["O", 0.7419, 0.2418, 0.664], ["Al", 0.2331, 0.3327, 0.5404], ["O", 0.9743, 0.2303, 0.9458], ["O", 0.6648, 0.1445, 0.8102], ["Al", 0.549, 0.1865, 0.7739], ["O", 0.981, 0.6394, 0.7664], ["O", 0.2613, 0.2851, 0.8007], ["Al", 0.7404, 0.2457, 0.5495], ["O", 0.4149, 0.6215, 0.6983], ["O", 0.1682, 0.685, 0.8096], ["O", 0.8653, 0.9251, 0.6568], ["O", 0.6231, 0.6436, 0.9929], ["Al", 0.3711, 0.5752, 0.5194], ["O", 0.0137, 0.2256, 0.7776], ["O", 0.7263, 0.9354, 0.7443], ["O", 0.938, 0.981, 0.8031], ["O", 0.347, 0.307, 0.7129], ["O", 0.1235, 0.619, 0.4615], ["Al", 0.6342, 0.8315, 0.6085], ["O", 0.79, 0.6648, 0.7103]]}, "structure_after_r2scan": {"lattice_angstrom": [[10.88, 0.0, 0.0], [0.0, 10.88, 0.0], [0.0, 0.0, 30.638]], "sites_fractional": [["Si", 0.0328, 0.0226, 0.4432], ["Si", 0.2356, 0.2354, 0.4428], ["Si", 0.0154, 0.5225, 0.4416], ["Si", 0.2456, 0.7195, 0.4446], ["Si", 0.5059, 0.0181, 0.4456], ["Si", 0.7229, 0.2144, 0.4468], ["Si", 0.5264, 0.5239, 0.4406], ["Si", 0.7302, 0.7344, 0.4424], ["Si", 0.1226, 0.3748, 0.4003], ["Si", 0.3763, 0.1287, 0.3991], ["Si", 0.1366, 0.8733, 0.4023], ["Si", 0.38, 0.6211, 0.3963], ["Si", 0.629, 0.3682, 0.4024], ["Si", 0.8736, 0.1181, 0.4025], ["Si", 0.6186, 0.8774, 0.4015], ["Si", 0.8734, 0.6294, 0.399], ["Si", 0.9948, 0.2483, 0.3564], ["Si", 0.254, 0.9998, 0.3552], ["Si", 0.0048, 0.7531, 0.3561], ["Si", 0.248, 0.4978, 0.3546], ["Si", 0.5013, 0.2527, 0.3552], ["Si", 0.7489, 0.9974, 0.3561], ["Si", 0.5004, 0.7538, 0.3543], ["Si", 0.7507, 0.4963, 0.3559], ["Si", 0.125, 0.125, 0.3107], ["Si", 0.375, 0.375, 0.3107], ["Si", 0.125, 0.625, 0.3107], ["Si", 0.375, 0.875, 0.3107], ["Si", 0.625, 0.125, 0.3107], ["Si", 0.875, 0.375, 0.3107], ["Si", 0.625, 0.625, 0.3107], ["Si", 0.875, 0.875, 0.3107], ["Si", 0.0, 0.0, 0.2663], ["Si", 0.25, 0.25, 0.2663], ["Si", 0.0, 0.5, 0.2663], ["Si", 0.25, 0.75, 0.2663], ["Si", 0.5, 0.0, 0.2663], ["Si", 0.75, 0.25, 0.2663], ["Si", 0.5, 0.5, 0.2663], ["Si", 0.75, 0.75, 0.2663], ["Si", 0.125, 0.375, 0.2219], ["Si", 0.375, 0.125, 0.2219], ["Si", 0.125, 0.875, 0.2219], ["Si", 0.375, 0.625, 0.2219], ["Si", 0.625, 0.375, 0.2219], ["Si", 0.875, 0.125, 0.2219], ["Si", 0.625, 0.875, 0.2219], ["Si", 0.875, 0.625, 0.2219], ["Si", 0.0, 0.25, 0.1776], ["Si", 0.25, 0.0, 0.1776], ["Si", 0.0, 0.75, 0.1776], ["Si", 0.25, 0.5, 0.1776], ["Si", 0.5, 0.25, 0.1776], ["Si", 0.75, 0.0, 0.1776], ["Si", 0.5, 0.75, 0.1776], ["Si", 0.75, 0.5, 0.1776], ["Si", 0.125, 0.125, 0.1332], ["Si", 0.375, 0.375, 0.1332], ["Si", 0.125, 0.625, 0.1332], ["Si", 0.375, 0.875, 0.1332], ["Si", 0.625, 0.125, 0.1332], ["Si", 0.875, 0.375, 0.1332], ["Si", 0.625, 0.625, 0.1332], ["Si", 0.875, 0.875, 0.1332], ["Si", 0.0026, 0.9968, 0.0874], ["Si", 0.2432, 0.2575, 0.0893], ["Si", 0.9978, 0.4989, 0.0867], ["Si", 0.2502, 0.7509, 0.0889], ["Si", 0.5008, 0.9978, 0.0903], ["Si", 0.7509, 0.2538, 0.088], ["Si", 0.5005, 0.4973, 0.0887], ["Si", 0.7478, 0.7529, 0.0872], ["Si", 0.1169, 0.3702, 0.0392], ["Si", 0.3747, 0.1298, 0.0515], ["Si", 0.1353, 0.8763, 0.0414], ["Si", 0.3697, 0.6188, 0.0459], ["Si", 0.6308, 0.3836, 0.0418], ["Si", 0.8739, 0.1245, 0.0445], ["Si", 0.6171, 0.8763, 0.042], ["Si", 0.8751, 0.6286, 0.0425], ["Si", 0.0167, 0.2145, 0.9961], ["Si", 0.2486, 0.031, 0.0018], ["Si", 0.0232, 0.7317, 0.0003], ["Si", 0.2258, 0.5196, 0.9995], ["Si", 0.5145, 0.2313, 0.0079], ["Si", 0.724, 0.0273, 0.002], ["Si", 0.5035, 0.7286, 0.0014], ["Si", 0.7277, 0.5358, 0.996], ["O", 0.3737, 0.7835, 0.7734], ["O", 0.1987, 0.1031, 0.7242], ["O", 0.64, 0.9814, 0.6408], ["O", 0.6077, 0.1686, 0.8973], ["O", 0.1299, 0.1333, 0.4531], ["O", 0.7396, 0.9096, 0.8698], ["O", 0.3817, 0.2944, 0.8812], ["O", 0.758, 0.5043, 0.9458], ["O", 0.0918, 0.1885, 0.8612], ["O", 0.5178, 0.913, 0.5754], ["O", 0.7931, 0.7892, 0.8003], ["Al", 0.0843, 0.8946, 0.5315], ["Al", 0.8426, 0.3849, 0.6649], ["O", 0.3435, 0.3478, 0.5844], ["O", 0.5081, 0.4608, 0.6413], ["Al", 0.0986, 0.6008, 0.5218], ["O", 0.9591, 0.7682, 0.8617], ["Al", 0.9165, 0.3667, 0.7684], ["O", 0.4311, 0.7483, 0.9549], ["Hf", 0.0203, 0.8085, 0.7968], ["O", 0.78, 0.0003, 0.9539], ["O", 0.7469, 0.5008, 0.6415], ["O", 0.411, 0.1101, 0.7735], ["Al", 0.1641, 0.0383, 0.8575], ["O", 0.1917, 0.7493, 0.9053], ["Al", 0.9714, 0.1347, 0.9001], ["O", 0.7756, 0.262, 0.4929], ["Al", 0.7036, 0.2507, 0.8592], ["Al", 0.3936, 0.9744, 0.5425], ["O", 0.6682, 0.6875, 0.8796], ["O", 0.2944, 0.5393, 0.7705], ["O", 0.125, 0.2753, 0.5616], ["Al", 0.4063, 0.3916, 0.9274], ["Al", 0.1239, 0.0254, 0.6043], ["O", 0.3273, 0.0389, 0.8622], ["O", 0.4311, 0.9668, 0.4874], ["O", 0.6818, 0.4051, 0.8663], ["O", 0.0559, 0.9852, 0.8967], ["O", 0.1237, 0.6237, 0.987], ["O", 0.6242, 0.5963, 0.7843], ["Hf", 0.7401, 0.0708, 0.6895], ["Al", 0.703, 0.7162, 0.7596], ["O", 0.3396, 0.5293, 0.8503], ["O", 0.9063, 0.1287, 0.7082], ["O", 0.0186, 0.7429, 0.5279], ["O", 0.0194, 0.8743, 0.7304], ["O", 0.5914, 0.7675, 0.7212], ["Hf", 0.2961, 0.4994, 0.7061], ["O", 0.1711, 0.9539, 0.8075], ["Hf", 0.3788, 0.9473, 0.8048], ["O", 0.8772, 0.3363, 0.5671], ["Al", 0.0053, 0.2776, 0.5965], ["O", 0.9705, 0.7882, 0.9552], ["Al", 0.8654, 0.9957, 0.5985], ["Al", 0.1225, 0.5637, 0.7771], ["O", 0.6094, 0.1241, 0.9902], ["O", 0.5558, 0.9169, 0.8187], ["O", 0.2881, 0.2874, 0.4881], ["Al", 0.3771, 0.3778, 0.8305], ["O", 0.0417, 0.4387, 0.8036], ["O", 0.0012, 0.6739, 0.6632], ["Al", 0.9963, 0.8462, 0.6722], ["O", 0.7328, 0.11, 0.5767], ["Hf", 0.616, 0.602, 0.6839], ["Al", 0.3717, 0.2031, 0.6072], ["Al", 0.0717, 0.5426, 0.6314], ["O", 0.8988, 0.4362, 0.7166], ["O", 0.5968, 0.1854, 0.7187], ["Hf", 0.4335, 0.1086, 0.9127], ["Al", 0.6978, 0.0322, 0.9072], ["Al", 0.6368, 0.4416, 0.7752], ["O", 0.0048, 0.9674, 0.4908], ["O", 0.414, 0.7559, 0.8571], ["O", 0.7799, 0.8546, 0.5769], ["O", 0.4424, 0.2659, 0.9611], ["O", 0.1291, 0.9285, 0.654], ["Al", 0.2983, 0.213, 0.749], ["Al", 0.3737, 0.4903, 0.6086], ["Hf", 0.7473, 0.9902, 0.8062], ["Al", 0.5621, 0.8286, 0.8707], ["O", 0.1178, 0.5311, 0.718], ["O", 0.9939, 0.3939, 0.6396], ["Al", 0.6555, 0.5257, 0.9017], ["Hf", 0.3414, 0.6553, 0.9099], ["O", 0.7699, 0.3577, 0.7875], ["Al", 0.9033, 0.4829, 0.5467], ["Al", 0.2538, 0.008, 0.6789], ["O", 0.9799, 0.4978, 0.4954], ["Al", 0.0493, 0.8197, 0.908], ["O", 0.0062, 0.9305, 0.579], ["O", 0.5113, 0.2005, 0.6363], ["O", 0.1317, 0.1194, 0.9907], ["O", 0.3686, 0.9159, 0.6973], ["Al", 0.8463, 0.7536, 0.5375], ["Hf", 0.0216, 0.0624, 0.7471], ["Al", 0.4317, 0.7854, 0.7189], ["Hf", 0.6362, 0.5264, 0.5873], ["O", 0.5001, 0.5175, 0.9177], ["Al", 0.5749, 0.0773, 0.5978], ["O", 0.285, 0.4876, 0.9495], ["O", 0.3249, 0.0263, 0.9558], ["O", 0.4382, 0.119, 0.5647], ["O", 0.6147, 0.1152, 0.4601], ["Al", 0.9426, 0.598, 0.7135], ["O", 0.2347, 0.5141, 0.5318], ["O", 0.2566, 0.1078, 0.6313], ["O", 0.5428, 0.9525, 0.9087], ["O", 0.2366, 0.5267, 0.6387], ["O", 0.506, 0.3456, 0.7941], ["O", 0.8253, 0.1392, 0.8744], ["O", 0.6162, 0.6976, 0.6262], ["O", 0.6372, 0.3652, 0.5631], ["O", 0.4499, 0.5852, 0.5699], ["Al", 0.3326, 0.6585, 0.8114], ["Al", 0.7992, 0.762, 0.8586], ["Al", 0.1045, 0.2937, 0.8177], ["O", 0.4576, 0.4968, 0.4861], ["O", 0.2269, 0.9553, 0.5552], ["O", 0.3022, 0.726, 0.4953], ["O", 0.6078, 0.432, 0.7159], ["O", 0.9846, 0.126, 0.6119], ["O", 0.7866, 0.7858, 0.4871], ["O", 0.631, 0.6258, 0.4545], ["O", 0.7887, 0.5978, 0.5519], ["O", 0.0314, 0.5491, 0.5751], ["Al", 0.5834, 0.304, 0.6759], ["O", 0.743, 0.2591, 0.6618], ["Al", 0.2443, 0.3482, 0.5372], ["O", 0.9702, 0.2276, 0.9459], ["O", 0.659, 0.1534, 0.8123], ["Al", 0.5522, 0.1964, 0.7727], ["O", 0.9789, 0.6493, 0.7669], ["O", 0.2578, 0.2907, 0.7997], ["Al", 0.745, 0.254, 0.5482], ["O", 0.4172, 0.6363, 0.6952], ["O", 0.1682, 0.6967, 0.8095], ["O", 0.8683, 0.9363, 0.6551], ["O", 0.6219, 0.6417, 0.9915], ["Al", 0.3738, 0.593, 0.5186], ["O", 0.0092, 0.2308, 0.7771], ["O", 0.7197, 0.9777, 0.7439], ["O", 0.9339, 0.9893, 0.8007], ["O", 0.3404, 0.3233, 0.7109], ["O", 0.1278, 0.6216, 0.4589], ["Al", 0.6366, 0.8457, 0.6062], ["O", 0.7853, 0.6526, 0.7143]]}, "definitions": "The barrier for holes is the channel's valence edge less the insulator's, and that for electrons is the insulator's conduction edge less the channel's. By our own rule, the glass's valence edge passes over one filled level for every 20 anions, which in oxides usually puts it 0.2 to 0.7 eV under the highest, and with nitrogen can put it further. Its conduction edge passes over up to as many empty levels that are spread over fewer than ten atoms.", "run_times": ["r²SCAN and HSE06 on the channel's crystal in our DFT code (8 atoms): 26 s on 16 vCPUs (Intel Xeon).", "melt, quench and vibrations of the glass with PET-MAD, 6 runs (117 atoms): 940 to 1,363 s each on 4 vCPUs (Intel Xeon).", "r²SCAN relaxation of the glass in our DFT code, 6 runs (117 atoms): 84 to 136 s each on 16 vCPUs (AMD EPYC).", "levels of the glass in our DFT code, once with HSE06 and twice with dielectric-dependent PBE0, 6 runs (117 atoms): 218 to 411 s each on 16 vCPUs (AMD EPYC).", "melt and quench of the insulator on the channel with PET-MAD, 10 runs (234 atoms): 643 to 3,903 s each on 16 vCPUs (AMD EPYC, Intel Xeon).", "r²SCAN relaxation of the stack in our DFT code, 10 runs (234 atoms): 98 to 256 s each on 16 vCPUs (AMD EPYC, Intel Xeon)."]}